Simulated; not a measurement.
{"formula": "Ca2GaNbO6", "space_group": "C2/m", "property": "phonon spectrum", "method": {"name": "harmonic phonons by finite displacements in r²SCAN", "program": "Our DFT code for the forces and phonopy 4.13 for the interpolation, with our own scripts for the force constants and sums", "known_error": "In our tests of r²SCAN, 11 of 136 crystals with a measured structure had an imaginary mode, and in 7 crystals whose lowest mode was at 20i to 73i cm⁻¹, VASP's lay within 9 cm⁻¹ of it."}, "notes": ["The force constants are from frozen waves at 6 distinct wavevectors, on a superlattice that is at least 10 Å across.", "The LO–TO splitting is from Born charges and ε∞ found by perturbation theory in our DFT code with r²SCAN.", "The zone's boundary is listed only where a wave doubles the cell.", "The dispersion's lines are in the reciprocal axes of the conventional cell, and run from Γ up to the wave that doubles the primitive cell. A point with * is interpolated, which is least sure for the lowest branches, and can make a real mode imaginary. At ζ = 0 the longitudinal modes have their shift for that direction.", "A negative frequency is an imaginary one.", "Wavevectors q are in the reciprocal axes of the conventional cell.", "The remaining notes are on the crystal's structure and ground state.", "In a wide-gap oxide of Ti, V, Nb, Ta, Mo or W, the gap in r²SCAN is typically 0 to 15% below the measured edge of absorption, by our tests."], "caution": "Some of these results are doubtful; see the notes after them.", "values": {"has_imaginary_modes": true, "most_imaginary_frequency_cm-1": -117, "most_imaginary_at": "q = (1, 0, 0)", "highest_frequency_cm-1": 827, "optical_frequencies_at_gamma_cm-1": [92, 105, 110, 190, 198, 202, 213, 225, 235, 236, 255, 264, 292, 304, 325, 332, 344, 366, 432, 452, 470, 536, 546, 583, 594, 635, 827], "frequencies_at_zone_boundary_cm-1": {"q = (1, 0, 0)": [-117, 96, 98, 145, 150, 158, 186, 190, 193, 223, 227, 244, 263, 267, 283, 327, 338, 343, 352, 391, 414, 438, 461, 489, 552, 589, 594, 629, 733, 809], "q = (1, 0, 1/2)": [30, 113, 124, 124, 143, 145, 168, 178, 215, 226, 233, 244, 254, 273, 278, 287, 306, 345, 367, 387, 390, 405, 468, 495, 518, 525, 618, 624, 789, 812], "q = (1/2, 1/2, 0)": [66, 99, 110, 137, 150, 181, 185, 199, 223, 233, 244, 245, 276, 282, 286, 303, 314, 320, 377, 390, 392, 427, 460, 476, 490, 521, 613, 644, 789, 807], "q = (0, 0, 1/2)": [73, 90, 103, 145, 149, 151, 154, 165, 190, 234, 242, 243, 267, 270, 280, 323, 323, 326, 366, 376, 379, 422, 490, 492, 504, 511, 609, 629, 794, 815], "q = (1/2, 1/2, 1/2)": [97, 104, 132, 151, 154, 157, 166, 170, 180, 230, 237, 250, 258, 280, 305, 307, 310, 356, 356, 377, 409, 418, 478, 484, 544, 582, 603, 621, 760, 793]}, "dispersion_cm-1": {"(ζ, 0, 0)": {"ζ = 0": [0, 0, 0, 92, 105, 110, 198, 199, 202, 225, 232, 235, 255, 264, 292, 304, 312, 325, 337, 366, 432, 452, 465, 470, 536, 546, 594, 633, 756, 827], "ζ = 1/2*": [-96, 80, 110, 124, 150, 172, 173, 182, 191, 220, 229, 247, 252, 264, 287, 316, 321, 336, 349, 372, 424, 449, 465, 473, 545, 553, 588, 622, 755, 821], "ζ = 1": [-117, 96, 98, 145, 150, 158, 186, 190, 193, 223, 227, 244, 263, 267, 283, 327, 338, 343, 352, 391, 414, 438, 461, 489, 552, 589, 594, 629, 733, 809]}, "(0, ζ, 0)": {"ζ = 0": [0, 0, 0, 92, 105, 166, 190, 198, 202, 213, 225, 236, 245, 264, 280, 304, 320, 332, 344, 366, 432, 446, 452, 470, 536, 546, 583, 635, 770, 827], "ζ = 1/2*": [84, 104, 131, 145, 146, 162, 185, 187, 212, 213, 246, 251, 272, 283, 312, 315, 321, 321, 325, 382, 407, 433, 457, 479, 519, 550, 578, 652, 784, 806], "ζ = 1": [-117, 96, 98, 145, 150, 158, 186, 190, 193, 223, 227, 244, 263, 267, 283, 327, 338, 343, 352, 391, 414, 438, 461, 489, 552, 589, 594, 629, 733, 809]}, "(0, 0, ζ)": {"ζ = 0": [0, 0, 0, 92, 105, 110, 198, 199, 202, 225, 226, 235, 240, 255, 292, 304, 319, 325, 336, 358, 432, 452, 470, 501, 536, 546, 593, 594, 782, 827], "ζ = 1/4*": [43, 83, 98, 111, 145, 156, 174, 182, 182, 196, 220, 246, 259, 270, 300, 306, 309, 327, 338, 370, 418, 443, 480, 506, 514, 516, 602, 617, 786, 824], "ζ = 1/2": [73, 90, 103, 145, 149, 151, 154, 165, 190, 234, 242, 243, 267, 270, 280, 323, 323, 326, 366, 376, 379, 422, 490, 492, 504, 511, 609, 629, 794, 815]}}, "density_of_states": {"bin_width_cm-1": 50, "percent_of_modes": [1, 3, 11, 13, 11, 10, 12, 7, 5, 7, 5, 3, 5, 0, 0, 4, 3], "percent_imaginary": 0.7}, "mean_frequency_cm-1": null, "zero_point_energy_meV_per_atom": null, "vibrational_entropy_J_per_K_mol_atoms": null, "isochoric_heat_capacity_J_per_K_mol_atoms": null}, "structure": {"cell": {"a": 9.423, "b": 5.478, "c": 5.475, "beta": 125.27}, "sites": [["Ca", "4i", 0.2511, 0, 0.7659], ["Ga", "2a", 0, 0, 0], ["Nb", "2d", 0, 0.5, 0.5], ["O", "4i", 0.2507, 0, 0.3411], ["O", "8j", 0.0492, 0.2491, 0.7998]], "relaxed_in": "r²SCAN", "starting_structure": "a calculated one from the Alexandria database"}, "ground_state": {"method": "r²SCAN", "program": "our DFT code", "energy_above_hull_meV_per_atom": 18, "magnetic_order": "none"}, "notes_on_the_results": {"notes": ["There are imaginary modes at 1 of the 6 wavevectors that were calculated. The lowest calculated mode is 117i cm⁻¹ at the zone-boundary point q = (1, 0, 0). It has 64% of its kinetic energy on O and 36% on Ca. O moves furthest. So the crystal would distort at 0 K, unless zero-point motion prevents it. Heat can make such a structure stable, which harmonic phonons can't show.", "The optical frequencies at Γ are without the shift of the longitudinal modes, which takes none above the highest.", "The sums over the modes don't count as values, since they need every mode to be real. With every imaginary mode, which is 0.7% of all, taken as a real one of the same size, the sums over the zone give a mean frequency of 340 cm⁻¹, a zero-point energy of 63.2 meV per atom, and at 298 K an entropy of 20.0 and a heat capacity of 19.6 J/(K·mol of atoms). The lowest gap in the spectrum runs from 652 to 733 cm⁻¹."]}, "run_times": {"this_property": ["Our DFT code, r²SCAN single point, 85 runs: from 11 s (10 atoms, 128 k-points) to 29 s (20 atoms, 64 k-points) on 4 vCPUs (AMD EPYC), summing to 31 min.", "Our DFT code, r²SCAN DFPT permittivity and Born charges with their ground state (10 atoms, 72 k-points, further k-points of its own for the field's response): 13 s on 16 vCPUs (AMD EPYC).", "phonopy, phonon spectrum and thermal properties from given force constants (10 atoms): 6 s on 4 vCPUs (Intel Xeon).", "phonopy, phonon density of states from given force constants (10 atoms): 3 s on 4 vCPUs (Intel Xeon).", "phonopy, phonon dispersion from given force constants (10 atoms): 1 s on 4 vCPUs (Intel Xeon).", "Together these used 2.1 vCPU-hours."]}}